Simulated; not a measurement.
{"formula": "Nb3VC2As2", "space_group": "P3m1", "property": "electric field gradients and quadrupole couplings", "method": {"name": "r²SCAN", "program": "dft", "known_error": "In our tests on 74 crystals, 83 quadrupole couplings of various elements lay typically 10% from the measured ones, and within 25% four times in five, though small ones can be far off."}, "notes": ["The gradients are for atoms at rest. Vzz is the tensor's principal value of largest size. A coupling is the size of eQVzz/h, for the isotope's tabulated quadrupole moment Q (Stone, IAEA, INDC(NDS)-0833, 2021). A site's number counts its element's sites in the structure's order."], "values": {"sites": {"Nb1": {"Vzz_1e21_V_per_m2": 2.39, "asymmetry": 0.0, "isotope": "93Nb", "quadrupole_coupling_size_MHz": 18.5, "highest_NQR_line_MHz": 3.08}, "Nb2": {"Vzz_1e21_V_per_m2": 1.54, "asymmetry": 0.0, "isotope": "93Nb", "quadrupole_coupling_size_MHz": 11.9, "highest_NQR_line_MHz": 1.98}, "Nb3": {"Vzz_1e21_V_per_m2": 1.35, "asymmetry": 0.0, "isotope": "93Nb", "quadrupole_coupling_size_MHz": 10.4, "highest_NQR_line_MHz": 1.74}, "V": {"Vzz_1e21_V_per_m2": 0.85, "asymmetry": 0.0, "isotope": "51V", "quadrupole_coupling_size_MHz": 1.07, "highest_NQR_line_MHz": 0.228}, "C1": {"Vzz_1e21_V_per_m2": 0.28, "asymmetry": 0.0}, "C2": {"Vzz_1e21_V_per_m2": 0.36, "asymmetry": 0.0}, "As1": {"Vzz_1e21_V_per_m2": -6.36, "asymmetry": 0.0, "Vzz_axis": "along c", "isotope": "75As", "quadrupole_coupling_size_MHz": 47.9, "highest_NQR_line_MHz": 23.9}, "As2": {"Vzz_1e21_V_per_m2": -4.64, "asymmetry": 0.0, "Vzz_axis": "along c", "isotope": "75As", "quadrupole_coupling_size_MHz": 34.9, "highest_NQR_line_MHz": 17.5}}}, "structure": {"cell": {"a": 3.292, "c": 11.706}, "sites": [["Nb", "1a", 0, 0, 0], ["Nb", "1a", 0, 0, 0.319], ["Nb", "1b", "1/3", "2/3", 0.5144], ["V", "1b", "1/3", "2/3", 0.8203], ["C", "1c", "2/3", "1/3", 0.4167], ["C", "1c", "2/3", "1/3", 0.9016], ["As", "1a", 0, 0, 0.6744], ["As", "1b", "1/3", "2/3", 0.1596]], "relaxed_in": "r²SCAN", "starting_structure": "a calculated one from the Open Quantum Materials Database"}, "ground_state": {"method": "r²SCAN", "program": "dft", "energy_above_hull_meV_per_atom": 36, "magnetic_order": "none"}, "notes_on_the_results": {"notes": ["By Löwdin's projections, As1's p orbital along the axis of Vzz holds 1.30 electrons, and the two across it 1.20 each on average; As2's p orbital along the axis of Vzz holds 1.28 electrons, and the two across it 1.20 each on average. These counts move charge from anions to cations, so they compare only between sites with like neighbours, and to about 0.03 electron. In our tests an imbalance of under 0.2 electron followed the gradient poorly.", "At Nb1, Nb2, Nb3, V, C1 and C2, a coarser mesh of k-points may change the gradient by up to a quarter, or by 0.04 × 10²¹ V/m² where it is small."]}, "run_times": {"this_property": ["r²SCAN single point with electric field gradients, 2 runs (8 atoms): 14 s (2,166 k-points) and 20 s (4,375 k-points) on 16 vCPUs (AMD EPYC).", "r²SCAN single point (8 atoms, 972 k-points): 25 s on 4 vCPUs (AMD EPYC).", "Together these used 11 vCPU-minutes."]}}